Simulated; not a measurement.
{"formula": "Tl3Pr3HfS8", "space_group": "R-3m", "property": "electric field gradients and quadrupole couplings", "method": {"name": "r²SCAN+rVV10", "program": "our DFT code", "known_error": "In our tests on 74 crystals, 83 quadrupole couplings of various elements lay typically 10% from the measured ones, and within 25% four times in five, though small ones can be far off."}, "notes": ["The gradients are for atoms at rest. Vzz is the tensor's principal value of largest size. A coupling is the size of eQVzz/h, for the isotope's tabulated quadrupole moment Q (Stone, IAEA, INDC(NDS)-0833, 2021). A site's number counts its element's sites in the structure's order.", "Spin–orbit coupling is left out, which can move the gradients at and beside Tl and Hf. In our tests it moved some heavy elements' by next to nothing, and Bi's in Bi₂Se₃ by over half.", "We haven't compared a gradient at Tl with measurement, so the known error doesn't cover it.", "Any hyperfine field from the 4f moments of Pr is left out.", "The remaining notes are on the crystal's structure and ground state.", "Pr is calculated as trivalent, with its 4f electrons held in the core, so their moment and levels are left out. Its PAW file is pslibrary's, regenerated with an added f projector that was set by agreement with VASP.", "Without spin–orbit coupling, a narrow gap in r²SCAN+rVV10 of a compound of Sb, Te, Hg or Tl can be too wide as well as too narrow.", "The ground state's values with spin–orbit coupling are our DFT code's without it, plus the changes that VASP finds in r²SCAN, since our DFT code can't add it with our PAW files that hold 4f electrons in the core."], "structure": {"cell": {"a": 8.145, "c": 22.429}, "sites": [["Tl", "9d", 0.5, 0, 0.5], ["Pr", "9e", 0.5, 0, 0], ["Hf", "3a", 0, 0, 0], ["S", "6c", 0, 0, 0.2632], ["S", "18h", 0.1513, 0.8487, 0.0652]], "relaxed_in": "r²SCAN+rVV10", "starting_structure": "a calculated one from the Alexandria database"}, "values": {"sites": {"Tl": {"Vzz_1e21_V_per_m2": -7.87, "asymmetry": 0.29}, "Pr": {"Vzz_1e21_V_per_m2": null}, "Hf": {"Vzz_1e21_V_per_m2": 0.055, "asymmetry": 0.0, "isotope": "177Hf", "quadrupole_coupling_size_MHz": 4.45, "highest_NQR_line_MHz": 0.953}, "S1": {"Vzz_1e21_V_per_m2": 1.91, "asymmetry": 0.0, "Vzz_axis": "along c", "isotope": "33S", "quadrupole_coupling_size_MHz": 3.21, "highest_NQR_line_MHz": 1.61}, "S2": {"Vzz_1e21_V_per_m2": -1.1, "asymmetry": 0.21, "Vzz_axis": "at right angles to c", "isotope": "33S", "quadrupole_coupling_size_MHz": 1.85, "highest_NQR_line_MHz": 0.93}}}, "ground_state": {"method": "r²SCAN+rVV10", "program": "our DFT code", "energy_above_hull_meV_per_atom": 54, "magnetic_order_without_4f_moments": "none"}, "notes_on_the_results": {"notes": ["In 10²¹ V/m², Vzz comes out as +7.48 (asymmetry 0.11) at Pr. That isn't given as a value, since the 4f electrons are frozen as a round shell, which leaves out their own gradient.", "By Löwdin's projections, S1's p orbital along the axis of Vzz holds 1.55 electrons, and the two across it 1.59 each on average; S2's p orbital along the axis of Vzz holds 1.59 electrons, and the two across it 1.58 each on average. These counts move charge from anions to cations, so they compare only between sites with like neighbours, and to about 0.03 electron. In our tests an imbalance of under 0.2 electron followed the gradient poorly."]}, "run_times": {"this_property": ["Our DFT code, r²SCAN+rVV10 single point with electric field gradients (15 atoms, 108 k-points): 18 s on 4 vCPUs (AMD EPYC).", "Our DFT code, r²SCAN+rVV10 single point (15 atoms, 108 k-points): 20 s on 4 vCPUs (AMD EPYC).", "Together these used 2.5 vCPU-minutes."]}}